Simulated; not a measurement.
{"series": "Ions by the loss of Me from MCpMe3, in the gas", "what_changes": "the central atom, M", "about": "These values are gathered from the members' own records, and the series may have further members that aren't given here. A pair of members is compared in the methods that have both. The methods disagree on it if two put it in opposite orders, each by more than any stated margin, and it's otherwise too close to tell if one is within that margin. Signs are counted likewise. A percentage is null where the mean size is within the margin. Agreement between methods doesn't show that they're right.", "quantities": [{"quantity": "the threshold at 0 K of dissociative attachment, with the electron on what is lost, in eV", "methods_and_checks": ["A threshold is the least energy that an electron has to bring for the parts at rest, with no barrier or resonance calculated, and a negative one means that the step gives out energy. Single points in PySCF, in a triple-zeta basis with diffuse functions (quadruple zeta for CCSD(T)), on ωB97X-D3(BJ) structures, with a shared spin–orbit shift and, unless the value is vertical, zero-point energy. A member may never have been made. Each ion has the lowest form that any start reached. Other isomers weren't searched for, and may lie lower. Thresholds of attachment aren't checked against measurements."], "members": [{"member": "e⁻ + TiCpMe3 → TiCpMe2 + CH3⁻", "ωB97M-V": 2.23, "PBE0-D3(BJ)": 2.36, "r²SCAN-D4": 2.51, "B2GP-PLYP-D3(BJ)": 2.52}, {"member": "e⁻ + ZrCpMe3 → ZrCpMe2 + CH3⁻", "ωB97M-V": 3.04, "PBE0-D3(BJ)": 3.06, "r²SCAN-D4": 3.01, "B2GP-PLYP-D3(BJ)": 3.12}, {"member": "e⁻ + HfCpMe3 → HfCpMe2 + CH3⁻", "ωB97M-V": 3.37, "PBE0-D3(BJ)": 3.35, "r²SCAN-D4": 3.3, "B2GP-PLYP-D3(BJ)": 3.41}, {"member": "e⁻ + PtCpMe3 → PtCpMe2 + CH3⁻", "ωB97M-V": 2.16, "PBE0-D3(BJ)": 2.24, "r²SCAN-D4": 2.19, "B2GP-PLYP-D3(BJ)": 2.36}, {"member": "e⁻ + SiCpMe3 → SiCpMe2 + CH3⁻", "ωB97M-V": 3.97, "PBE0-D3(BJ)": 3.85, "r²SCAN-D4": 3.73, "B2GP-PLYP-D3(BJ)": 3.89, "CCSD(T)": 3.87}, {"member": "e⁻ + GeCpMe3 → GeCpMe2 + CH3⁻", "ωB97M-V": 3.36, "PBE0-D3(BJ)": 3.37, "r²SCAN-D4": 3.24, "B2GP-PLYP-D3(BJ)": 3.42}, {"member": "e⁻ + SnCpMe3 → SnCpMe2 + CH3⁻", "ωB97M-V": 2.87, "PBE0-D3(BJ)": 2.88, "r²SCAN-D4": 2.71, "B2GP-PLYP-D3(BJ)": 2.91}], "agreement": {"margin": 0.05, "all methods": {"on_each_member's_sign": {"agree": 7, "disagree": 0}, "on_each_pair's_order": {"agree": 20, "disagree": 0, "too_close_to_tell": 1}}, "PBE0-D3(BJ) against ωB97M-V": {"on_each_member's_sign": {"agree": 7, "disagree": 0}, "on_each_pair's_order": {"agree": 20, "disagree": 0, "too_close_to_tell": 1}, "mean_difference": 0.0157, "mean_absolute_difference_as_percent_of_the_mean_size": 1.9, "mean_absolute_difference_in_changes_between_members_as_percent_of_their_mean_size": 11.7}, "r²SCAN-D4 against ωB97M-V": {"on_each_member's_sign": {"agree": 7, "disagree": 0}, "on_each_pair's_order": {"agree": 20, "disagree": 0, "too_close_to_tell": 1}, "mean_difference": -0.0443, "mean_absolute_difference_as_percent_of_the_mean_size": 4.4, "mean_absolute_difference_in_changes_between_members_as_percent_of_their_mean_size": 24.8}, "B2GP-PLYP-D3(BJ) against ωB97M-V": {"on_each_member's_sign": {"agree": 7, "disagree": 0}, "on_each_pair's_order": {"agree": 20, "disagree": 0, "too_close_to_tell": 1}, "mean_difference": 0.09, "mean_absolute_difference_as_percent_of_the_mean_size": 3.8, "mean_absolute_difference_in_changes_between_members_as_percent_of_their_mean_size": 17.9}}}, {"quantity": "the threshold at 0 K of dissociative ionisation, in eV", "methods_and_checks": ["A threshold is the least energy that an electron has to bring for the parts at rest, with no barrier or resonance calculated, and a negative one means that the step gives out energy. Single points in PySCF, in a triple-zeta basis with diffuse functions (quadruple zeta for CCSD(T)), on ωB97X-D3(BJ) structures, with a shared spin–orbit shift and, unless the value is vertical, zero-point energy. A member may never have been made. Each ion has the lowest form that any start reached. Other isomers weren't searched for, and may lie lower. The check that follows covers only the members that are marked as within it. On 16 measured thresholds of dissociative ionisation (of halomethanes, three hydrides and three carbonyls), ωB97M-V is off by a mean of 0.25 eV (2.1%), which passes the limit of 3% that was set beforehand, as do its trends."], "members": [{"member": "e⁻ + TiCpMe3 → TiCpMe2⁺ + CH3 + 2 e⁻", "ωB97M-V": 9.05, "PBE0-D3(BJ)": 8.91, "r²SCAN-D4": 8.83, "B2GP-PLYP-D3(BJ)": 8.97}, {"member": "e⁻ + ZrCpMe3 → ZrCpMe2⁺ + CH3 + 2 e⁻", "ωB97M-V": 9.02, "PBE0-D3(BJ)": 8.84, "r²SCAN-D4": 8.76, "B2GP-PLYP-D3(BJ)": 8.95}, {"member": "e⁻ + HfCpMe3 → HfCpMe2⁺ + CH3 + 2 e⁻", "ωB97M-V": 9.35, "PBE0-D3(BJ)": 9.17, "r²SCAN-D4": 9.13, "B2GP-PLYP-D3(BJ)": 9.28}, {"member": "e⁻ + PtCpMe3 → PtCpMe2⁺ + CH3 + 2 e⁻", "ωB97M-V": 9.2, "PBE0-D3(BJ)": 9.08, "r²SCAN-D4": 8.95, "B2GP-PLYP-D3(BJ)": 9.12}, {"member": "e⁻ + SiCpMe3 → SiCpMe2⁺ (rearranged) + CH3 + 2 e⁻", "note": "SiCpMe2⁺ has 1 new Si–C contact at a bonding distance (1.95 Å). So this value isn't comparable with an intact ion's.", "ωB97M-V": 9.38, "PBE0-D3(BJ)": 9.23, "r²SCAN-D4": 9.1, "B2GP-PLYP-D3(BJ)": 9.31, "CCSD(T)": 9.49}, {"member": "e⁻ + GeCpMe3 → GeCpMe2⁺ (rearranged) + CH3 + 2 e⁻", "note": "GeCpMe2⁺ has 1 new Ge–C contact at a bonding distance (2.05 Å). So this value isn't comparable with an intact ion's.", "ωB97M-V": 9.14, "PBE0-D3(BJ)": 8.99, "r²SCAN-D4": 8.87, "B2GP-PLYP-D3(BJ)": 9.05}, {"member": "e⁻ + SnCpMe3 → SnCpMe2⁺ + CH3 + 2 e⁻", "ωB97M-V": 8.83, "PBE0-D3(BJ)": 8.66, "r²SCAN-D4": 8.54, "B2GP-PLYP-D3(BJ)": 8.7}], "agreement": {"margin": 0.05, "all methods": {"on_each_member's_sign": {"agree": 7, "disagree": 0}, "on_each_pair's_order": {"agree": 18, "disagree": 0, "too_close_to_tell": 3}}, "PBE0-D3(BJ) against ωB97M-V": {"on_each_member's_sign": {"agree": 7, "disagree": 0}, "on_each_pair's_order": {"agree": 19, "disagree": 0, "too_close_to_tell": 2}, "mean_difference": -0.156, "mean_absolute_difference_as_percent_of_the_mean_size": 1.7, "mean_absolute_difference_in_changes_between_members_as_percent_of_their_mean_size": 11.4}, "r²SCAN-D4 against ωB97M-V": {"on_each_member's_sign": {"agree": 7, "disagree": 0}, "on_each_pair's_order": {"agree": 18, "disagree": 0, "too_close_to_tell": 3}, "mean_difference": -0.256, "mean_absolute_difference_as_percent_of_the_mean_size": 2.8, "mean_absolute_difference_in_changes_between_members_as_percent_of_their_mean_size": 14.2}, "B2GP-PLYP-D3(BJ) against ωB97M-V": {"on_each_member's_sign": {"agree": 7, "disagree": 0}, "on_each_pair's_order": {"agree": 19, "disagree": 0, "too_close_to_tell": 2}, "mean_difference": -0.0843, "mean_absolute_difference_as_percent_of_the_mean_size": 0.9, "mean_absolute_difference_in_changes_between_members_as_percent_of_their_mean_size": 9.3}}}, {"quantity": "the threshold at 0 K of dissociative attachment, with the electron on what remains, in eV", "methods_and_checks": ["A threshold is the least energy that an electron has to bring for the parts at rest, with no barrier or resonance calculated, and a negative one means that the step gives out energy. Single points in PySCF, in a triple-zeta basis with diffuse functions (quadruple zeta for CCSD(T)), on ωB97X-D3(BJ) structures, with a shared spin–orbit shift and, unless the value is vertical, zero-point energy. A member may never have been made. Each ion has the lowest form that any start reached. Other isomers weren't searched for, and may lie lower. Thresholds of attachment aren't checked against measurements."], "members": [{"member": "e⁻ + TiCpMe3 → TiCpMe2⁻ + CH3", "ωB97M-V": 1.65, "PBE0-D3(BJ)": 1.7, "r²SCAN-D4": 1.78, "B2GP-PLYP-D3(BJ)": 1.97}, {"member": "e⁻ + ZrCpMe3 → ZrCpMe2⁻ + CH3", "note": "The methods disagree on the spin of ZrCpMe2⁻: the triplet is lower in PBE0-D3(BJ) and r²SCAN-D4, by up to 0.16 eV. The relaxed ZrCpMe2⁻ is taken as the singlet in every method.", "ωB97M-V": 2.79, "PBE0-D3(BJ)": 2.76, "r²SCAN-D4": 2.64, "B2GP-PLYP-D3(BJ)": 2.68}, {"member": "e⁻ + HfCpMe3 → HfCpMe2⁻ + CH3", "ωB97M-V": 3.17, "PBE0-D3(BJ)": 3.03, "r²SCAN-D4": 2.92, "B2GP-PLYP-D3(BJ)": 2.98}, {"member": "e⁻ + PtCpMe3 → PtCpMe2⁻ + CH3", "ωB97M-V": 0.6, "PBE0-D3(BJ)": 0.63, "r²SCAN-D4": 0.52, "B2GP-PLYP-D3(BJ)": 0.64}, {"member": "e⁻ + SiCpMe3 → SiCpMe2⁻ + CH3", "ωB97M-V": 2.69, "PBE0-D3(BJ)": 2.63, "r²SCAN-D4": 2.47, "B2GP-PLYP-D3(BJ)": 2.63, "CCSD(T)": 2.62}, {"member": "e⁻ + GeCpMe3 → GeCpMe2⁻ + CH3", "ωB97M-V": 1.64, "PBE0-D3(BJ)": 1.65, "r²SCAN-D4": 1.43, "B2GP-PLYP-D3(BJ)": 1.64}, {"member": "e⁻ + SnCpMe3 → SnCpMe2⁻ + CH3", "ωB97M-V": 0.82, "PBE0-D3(BJ)": 0.81, "r²SCAN-D4": 0.57, "B2GP-PLYP-D3(BJ)": 0.73}], "agreement": {"margin": 0.05, "all methods": {"on_each_member's_sign": {"agree": 7, "disagree": 0}, "on_each_pair's_order": {"agree": 18, "disagree": 0, "too_close_to_tell": 3}}, "PBE0-D3(BJ) against ωB97M-V": {"on_each_member's_sign": {"agree": 7, "disagree": 0}, "on_each_pair's_order": {"agree": 20, "disagree": 0, "too_close_to_tell": 1}, "mean_difference": -0.0214, "mean_absolute_difference_as_percent_of_the_mean_size": 2.5, "mean_absolute_difference_in_changes_between_members_as_percent_of_their_mean_size": 6.2}, "r²SCAN-D4 against ωB97M-V": {"on_each_member's_sign": {"agree": 7, "disagree": 0}, "on_each_pair's_order": {"agree": 19, "disagree": 0, "too_close_to_tell": 2}, "mean_difference": -0.147, "mean_absolute_difference_as_percent_of_the_mean_size": 9.7, "mean_absolute_difference_in_changes_between_members_as_percent_of_their_mean_size": 12.2}, "B2GP-PLYP-D3(BJ) against ωB97M-V": {"on_each_member's_sign": {"agree": 7, "disagree": 0}, "on_each_pair's_order": {"agree": 19, "disagree": 0, "too_close_to_tell": 2}, "mean_difference": -0.0129, "mean_absolute_difference_as_percent_of_the_mean_size": 6.1, "mean_absolute_difference_in_changes_between_members_as_percent_of_their_mean_size": 15.1}}}]}